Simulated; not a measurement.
{"formula": "Th3As4", "space_group": "I-43d", "property": "second-order optical susceptibility", "method": {"name": "r²SCAN perturbation theory to third order, for the electrons at low frequency with the ions held, on the structure from r²SCAN+rVV10", "program": "The DFT code, with our own scripts for the figures over directions", "known_error": "The error of these figures isn't known, since our tests against measurement counted no such run."}, "notes": ["The response has local fields but no excitons, and keeps r²SCAN's own gap, which is about 0.6 eV on its k-mesh, though a mesh can miss the band edges.", "A direction in square brackets is a lattice vector's.", "The values leave out spin–orbit coupling.", "The remaining notes are on the crystal's structure and ground state.", "With spin–orbit coupling a gap in r²SCAN+rVV10 is usually too narrow, so it needn't be nearer the real one than the gap without."], "caution": "Some of these results are doubtful; see the notes after them.", "structure": {"cell": {"a": 8.872}, "sites": [["Th", "12a", 0.375, 0, 0.25], ["As", "16c", 0.0782, 0.0782, 0.0782]], "relaxed_in": "r²SCAN+rVV10", "starting_structure": "a calculated one from the Materials Project"}, "values": {"powder_d_pm_per_V": null, "largest_d_with_pump_and_harmonic_polarised_alike_pm_per_V": null}, "ground_state": {"method": "r²SCAN+rVV10", "program": "dft", "energy_above_hull_meV_per_atom": 0, "magnetic_order": "none"}, "notes_on_the_results": {"notes": ["This run failed a check, so its figures are only in these notes, as calculated, and aren't given as values. In r²SCAN+rVV10 the least direct gap is only 0.61 eV, under our limit of 0.7 eV, below which a response of third order depends strongly on the gap, and may not be converged.", "d = χ⁽²⁾/2 in pm/V, with x, y and z along a, b and c: d₁₄ = −49.7, and symmetry gives the rest.", "Kurtz and Perry's root mean square over orientations, as for a powder, is 42.0 pm/V. With the pump and its harmonic polarised alike, d reaches 57.3 pm/V, along [111].", "The electrons' refractive index at low frequency is 4.465. Miller's ratio, the powder's d over the cube of the mean susceptibility of 18.9, is 0.006 pm/V. The run bounds its own numerical error at 0.99 pm/V in an entry of d.", "The remaining notes are on the crystal's structure and ground state.", "At its size, the gap in r²SCAN+rVV10 is typically 20 to 40% too narrow, by our tests, and can be under half the real one."]}, "run_times": {"this_property": ["r²SCAN DFPT Raman tensors and χ⁽²⁾ with their ground state (14 atoms, 3×3×3 k-mesh, 6×6×6 k-mesh for the density and further k-points of its own for the field's response): 6.6 min on 16 vCPUs (Intel Xeon)."]}}